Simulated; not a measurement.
{"formula": "Mn4P6ON12", "space_group": "I-43m", "property": "infrared spectrum", "method": {"name": "r²SCAN, from the harmonic vibrations at Γ and the Born charges, with those charges from Berry phases, and with the electronic permittivity in HSE06", "program": "dft", "known_error": "In our tests of r²SCAN on 200 measured infrared and Raman lines of 41 crystals, half of the frequencies were within 1.6% and nine in ten within 7%, soft ones worst, but no intensity was compared with a measurement; none of those tests was on a magnet."}, "notes": ["In our tests HSE06's electronic permittivity was 5% below the measured one in MnO, and 7 to 25% below PBEsol+U's in four oxides.", "By symmetry, the optical modes are 3A1 + 5E, seen in Raman spectra alone; 10T2, seen in both Raman and infrared spectra; and 2A2 + 7T1, seen in neither.", "Only a few kinds of bond are examined in naming a mode's motion, so it may also stretch others.", "The magnetic order has less symmetry than the atoms, and the modes are averaged over its domains, so any splitting that it causes is left out.", "The lines are at their harmonic, transverse frequencies. Stability away from Γ wasn't calculated. Intensities are areas, averaged over directions and for a mole of the formula as it's written. A relative one has the largest as 100, and is null where symmetry forbids the line. Only the main shares of the kinetic energy are given.", "The remaining notes are on the crystal's structure and ground state.", "r²SCAN can choose the wrong magnetic order, or give one to a crystal that really has none."], "caution": "The crystal's structure or ground state is in some doubt; see the notes after the results.", "structure": {"cell": {"a": 8.143}, "sites": [["Mn", "8c", 0.1473, 0.1473, 0.1473], ["P", "12d", 0.25, 0.5, 0], ["O", "2a", 0, 0, 0], ["N", "24g", 0.1398, 0.1398, 0.4082]], "relaxed_in": "r²SCAN", "starting_structure": "a guess, made by putting other elements into another crystal's structure, and relaxing or resizing it with learned potentials"}, "values": {"infrared_active_lines": 10, "strongest_line_cm-1": 1027, "its_intensity_km_per_mol": 13045, "total_intensity_km_per_mol": 27424, "highest_polar_longitudinal_frequency_cm-1": 1157, "lines": [{"frequency_cm-1": 131, "symmetry": "T1", "relative_intensity": null, "raman_active": false, "kinetic_energy": "Mn 80%"}, {"frequency_cm-1": 166, "symmetry": "E", "relative_intensity": null, "raman_active": true, "kinetic_energy": "Mn 98%"}, {"frequency_cm-1": 170, "symmetry": "T2", "relative_intensity": 0, "raman_active": true, "kinetic_energy": "Mn 91%"}, {"frequency_cm-1": 190, "symmetry": "T2", "relative_intensity": 5, "raman_active": true, "kinetic_energy": "Mn 49%, N 28%, P 21%"}, {"frequency_cm-1": 251, "symmetry": "A1", "relative_intensity": null, "raman_active": true, "kinetic_energy": "Mn 94%"}, {"frequency_cm-1": 258, "symmetry": "T1", "relative_intensity": null, "raman_active": false, "kinetic_energy": "N 51%, P 35%"}, {"frequency_cm-1": 268, "symmetry": "T2", "relative_intensity": 0, "raman_active": true, "kinetic_energy": "N 78%"}, {"frequency_cm-1": 290, "symmetry": "A2", "relative_intensity": null, "raman_active": false, "kinetic_energy": "P 77%, N 23%"}, {"frequency_cm-1": 363, "symmetry": "T1", "relative_intensity": null, "raman_active": false, "kinetic_energy": "N 60%, P 37%"}, {"frequency_cm-1": 390, "symmetry": "T2", "relative_intensity": 12, "raman_active": true, "kinetic_energy": "O 90%"}, {"frequency_cm-1": 400, "symmetry": "E", "relative_intensity": null, "raman_active": true, "kinetic_energy": "N 78%, P 22%"}, {"frequency_cm-1": 426, "symmetry": "A1", "relative_intensity": null, "raman_active": true, "kinetic_energy": "N 96%"}, {"frequency_cm-1": 436, "symmetry": "T2", "relative_intensity": 3, "raman_active": true, "kinetic_energy": "N 86%"}, {"frequency_cm-1": 503, "symmetry": "T1", "relative_intensity": null, "raman_active": false, "kinetic_energy": "P 59%, N 38%"}, {"frequency_cm-1": 560, "symmetry": "T2", "relative_intensity": 17, "raman_active": true, "kinetic_energy": "P 50%, N 49%"}, {"frequency_cm-1": 574, "symmetry": "T2", "relative_intensity": 14, "raman_active": true, "kinetic_energy": "P 51%, N 46%"}, {"frequency_cm-1": 651, "symmetry": "E", "relative_intensity": null, "raman_active": true, "kinetic_energy": "N 55%, P 44%"}, {"frequency_cm-1": 714, "symmetry": "A1", "relative_intensity": null, "raman_active": true, "kinetic_energy": "N 98%"}, {"frequency_cm-1": 725, "symmetry": "T1", "relative_intensity": null, "raman_active": false, "kinetic_energy": "N 72%, P 28%"}, {"frequency_cm-1": 758, "symmetry": "E", "relative_intensity": null, "raman_active": true, "kinetic_energy": "N 78%, P 22%", "motion": "stretches P–N"}, {"frequency_cm-1": 847, "symmetry": "T2", "relative_intensity": 39, "raman_active": true, "kinetic_energy": "P 57%, N 43%", "motion": "stretches P–N"}, {"frequency_cm-1": 896, "symmetry": "T2", "relative_intensity": 18, "raman_active": true, "kinetic_energy": "N 52%, P 47%", "motion": "stretches P–N"}, {"frequency_cm-1": 978, "symmetry": "A2", "relative_intensity": null, "raman_active": false, "kinetic_energy": "N 77%, P 23%", "motion": "stretches P–N"}, {"frequency_cm-1": 1027, "symmetry": "T2", "relative_intensity": 100, "raman_active": true, "kinetic_energy": "N 83%, P 17%", "motion": "stretches P–N"}, {"frequency_cm-1": 1035, "symmetry": "T1", "relative_intensity": null, "raman_active": false, "kinetic_energy": "N 83%, P 17%", "motion": "stretches P–N"}, {"frequency_cm-1": 1114, "symmetry": "E", "relative_intensity": null, "raman_active": true, "kinetic_energy": "N 89%", "motion": "stretches P–N"}, {"frequency_cm-1": 1132, "symmetry": "T1", "relative_intensity": null, "raman_active": false, "kinetic_energy": "N 84%, P 16%", "motion": "stretches P–N"}]}, "ground_state": {"method": "r²SCAN", "program": "dft", "energy_above_hull_meV_per_atom": 0, "magnetic_order": "antiferromagnetic"}, "notes_on_the_results": {"notes": ["The Born charges, as means over directions and each element's atoms, are 2.21 for Mn, 3.82 for P, −2.02 for O and −2.48 for N. A line's dipole needn't follow from the mean Born charges, since their principal values run from −3.61 to −1.53 for N. A flat surface's strongest phonon polariton, at which the permittivity is −1, lies at 1128 cm⁻¹.", "The remaining notes are on the crystal's structure and ground state.", "In its magnetic order, a distortion strains the crystal by up to 0.4% and shifts atoms by up to 0.02 Å, which is averaged out in the structure that is given.", "Without a U, the gap in r²SCAN of a compound with moments on an open d shell can be several times too narrow."]}, "run_times": {"this_property": ["r²SCAN finite-difference Γ-point phonons with their ground state (23 atoms, 32 k-points, spin-polarised): 4.5 min on 16 vCPUs (AMD EPYC).", "r²SCAN single point with Berry-phase polarisation, 2 runs (23 atoms, 4×4×4 k-mesh, spin-polarised): 33 to 34 s each on 4 vCPUs (AMD EPYC).", "r²SCAN single point with Berry-phase polarisation, 20 runs (23 atoms, 4×4×4 k-mesh, spin-polarised): 15 to 29 s each on 16 vCPUs, summing to 7.7 min.", "HSE06 single point (23 atoms, 2×2×2 k-mesh, spin-polarised): 20 s on 16 vCPUs (AMD EPYC).", "HSE06 DFPT permittivity and Born charges with their ground state (23 atoms, 2×2×2 k-mesh, further k-points of its own for the field's response, spin-polarised): 3.6 min on 16 vCPUs (AMD EPYC).", "Together these used 4.4 vCPU-hours."]}}